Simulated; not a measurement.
{"material": "perovskite SrHfO₃ with 1 Mg for Hf and 2 Ta for Hf in 8 formula units, in the lowest arrangement found, stress-free", "wanted": "its permittivity, soft modes and gap, as a capacitor's dielectric", "series": ["perovskite SrMO₃ with 1 Mg for M and 2 Ta for M in 8 formula units, in the lowest arrangement found, stress-free: M changes", "perovskite SrHfO₃ with 1 Mg for Hf in 8 formula units, made neutral, in the lowest arrangement found, stress-free: what makes it neutral changes", "perovskite SrHfO₃ with 1 Mg for Hf and 2 M for Hf in 8 formula units, in the lowest arrangement found, stress-free: M changes", "perovskite SrHfO₃ with 1 M for Hf and 2 Ta for Hf in 8 formula units, in the lowest arrangement found, stress-free: M changes", "perovskite AHfO₃ with 1 Mg for Hf and 2 Ta for Hf in 8 formula units, in the lowest arrangement found, stress-free: A changes"], "method": "Plane-wave PAW DFT in VASP 6.6.1 (a patched build, r10), at 0 K and without spin, in a neutral periodic cell, Sr₈Hf₅MgTa₂O₂₄. It has a cutoff of 600 eV, mostly the GW potentials, a correction for Pulay stress, and 8 k-points, moved a quarter of a step off Γ. The learned potential PET-MAD relaxed all 6 distinct arrangements of the added and missing atoms. It then searched for distortions from 190 shaken starts, and PBEsol relaxed its lowest 3 minima and went on from the lowest. The arrangements had two searches, of which the second and longer favoured symmetric ones, and replaced the first only if PBEsol put it 3 meV per formula unit lower. As the cell repeats, its added Mg and Ta atoms form endless sheets of sites under 4 Å apart. Each functional relaxed the atoms and the lattice itself, and went on downhill wherever a vibration at Γ was unstable, alone or with a strain, whose stiffness was taken from the learned potential. So only distortions with this cell's period were tried. Force constants are by central differences: along all 117 directions in PBEsol, and along the soft and polar ones (22 in r²SCAN+rVV10 and 19 in the LDA) in the others, with PBEsol's between the rest. Optical permittivities and Born charges are by perturbation theory, which VASP doesn't have for meta-GGAs. So each permittivity that is labelled r²SCAN+rVV10 has that functional's structure and forces, but PBEsol's optical part and Born charges on that structure. For fields of 1 MV/cm, the atoms are relaxed at fixed strain under the field's forces on their zero-field Born charges, with the symmetry that the field leaves. Gaps are on a finer mesh through Γ. A hybrid's is for the r²SCAN+rVV10 structure, as PBEsol's gap there plus the hybrid's change from it on a coarse mesh. The dielectric-dependent hybrid is PBE0 with its share of exact exchange set to 1 over PBEsol's mean optical permittivity there.", "definitions": "Permittivities are relative and at fixed strain, for one domain with classical ions at 0 K, and have no part from moving walls, hopping defects or carriers. a, b and c are the conventional axes of the ideal perovskite structure, as this cell deforms them. Where it shears them, values along a, b and c are along the three perpendicular directions that lie nearest to them. A mean is a third of the trace. A numerical range is for every force constant being 0.1 eV/Å² stiffer or softer, and a permittivity is given as over a value where a direction that carries a dipole is too flat to resolve. The permittivity between two fields is the change in electric displacement over the change in field, each applied to the relaxed cell. An axis's soft mode is the lowest transverse vibration that gives at least a tenth of the ions' permittivity along it, or else the one that gives most. Where several give about a tenth, a slight change in the forces can change which that is. A negative frequency is an imaginary one. A polar distortion is one that allows a polarisation which the ions on their ideal sites wouldn't, and may be only a dopant's off-centring. Shifts are from the nearest ideal sites, less the anions' mean shift. Their polarisation has no part from the electrons, and includes that of the atoms that move around a dopant or vacancy, which isn't ferroelectricity. Space groups hold within 0.012 Å, and coordinations are Hoppe's effective ones. A cell's framework is the bonds of the cations on Hf's sites, up to 1.3 times each one's mean length. The cell counts as its phase while it keeps most of the ideal framework's bonds, gains few others, and keeps roughly its shape, so it may be tilted, distorted, or rebuilt around a dopant.", "known_errors": ["Against measurements, where the first method is judged by marks that were set beforehand. In these checks alone, a cell with any polar distortion counts as having a 1/ε of 0, since none of the measured crystals is ferroelectric.", "1/ε of zirconates, hafnates, scandates and like perovskites at room temperature, in r²SCAN+rVV10, PBEsol and the LDA: 22 values are off by a mean 10%, 13% and 11%, or with signs −2.5%, −8% and −2.3% (mark 20%). That passes.", "1/ε between undoped oxides or their axes, in r²SCAN+rVV10, PBEsol and the LDA: 20 changes are off by 23%, 24% and 26% of their mean size (mark 50%); the sign is right in 20, 20 and 20 of 20 (mark 80%). That passes. Scored again afterwards, with each polar cell's own permittivity: 20 changes are off by 24%, 26% and 26% of their mean size; the sign is right in 20, 19 and 20 of 20.", "1/ε with doping or alloying, in rutile, perovskites and MgO, where Al in rutile has only a sign, in r²SCAN+rVV10, PBEsol and the LDA: 7 changes are off by 132%, 122% and 136% of their mean size (mark 50%); the sign is right in 8, 5 and 7 of 10 (mark 80%). That misses. Scored again afterwards, with each polar cell's own permittivity: 7 changes are off by 62%, 72% and 63% of their mean size; the sign is right in 8, 6 and 7 of 10.", "The permittivity in a field has no check against measurements for such oxides.", "Undoped oxides' soft modes at room temperature, in r²SCAN+rVV10, PBEsol and the LDA: 11 values are off by a mean 17%, 27% and 15%, or with signs −14%, −27% and −9% (mark 15%). That misses.", "Undoped oxides' lattice constants at room temperature, in r²SCAN+rVV10, PBEsol and the LDA: 12 values are off by a mean 0.2%, 0.3% and 1.2%, or with signs −0.2%, −0.3% and −1.2% (mark 0.5%). That passes.", "Undoped oxides' optical permittivity, which for the first method is PBEsol's on its structure, in r²SCAN+rVV10, PBEsol and the LDA: 7 values are off by a mean 15%, 16% and 15%, or with signs 15%, 16% and 15% (mark 10%). That misses.", "Undoped oxides' gaps, mostly optical ones, in HSE06, the dielectric-dependent hybrid, r²SCAN+rVV10, PBEsol and the LDA: 18 values are off by a mean 8%, 6%, 29%, 42% and 40%, or with signs −2.6%, 3.0%, −29%, −42% and −40% (mark 10%); 11 changes are off by 38%, 20%, 38%, 48% and 43% of their mean size (mark 50%); the sign is right in 10, 11, 10, 9 and 10 of 11 (mark 80%). That passes.", "A ferroelectric cell's permittivity is that of one frozen domain. So a dopant or strain that makes it more polar can lower it here, and yet raise it at room temperature, by bringing the Curie point nearer. No such permittivity has a check against measurements.", "A finer k-mesh moved a soft mode's force constant by up to 0.1 eV/Å² in rutile, anatase and SrTiO₃, which is about 3% of a permittivity of 100, and 30% of one of 1,000. Equivalent axes can differ by as much. Four cases were repeated whole on finer meshes, which moved their gaps by under 1%.", "In the first 63 repeats in Quantum ESPRESSO, with other potentials, PBEsol's 1/ε differed by a median 3%. Soft crystals differed more: KTaO₃'s permittivity was about 330 here and 2,500 there, and BaO's 109 and 75.", "A doped cell is one arrangement, and not an average over them. So the arrangement, and the cell's shape, can decide the sign of a change, and of a trend with the share.", "The learned potential slightly favours polar forms. Of the first 135 cells that were searched again from another seed, two ended lower, by 1 and 4 meV per formula unit. "], "static_permittivity_along_a_b_c": {"r²SCAN+rVV10": [31.9, 30.1, 31.5], "PBEsol": [34.6, 32.2, 34.5], "LDA": [31.7, 29.5, 32.0]}, "mean_static_permittivity": {"r²SCAN+rVV10": 31.2, "PBEsol": 33.8, "LDA": 31.1}, "principal_static_permittivities": {"r²SCAN+rVV10": [27.2, 28.9, 37.3], "PBEsol": [29.7, 32.1, 39.5], "LDA": [27.3, 29.4, 36.5]}, "optical_permittivity_along_a_b_c": {"PBEsol on the r²SCAN+rVV10 structure": [4.49, 4.48, 4.46], "PBEsol": [4.49, 4.48, 4.46], "LDA": [4.51, 4.51, 4.48]}, "along a (the most polarisable axis in PBEsol)": {"static_permittivity's_numerical_range": {"r²SCAN+rVV10": [31.1, 32.8], "PBEsol": [33.7, 35.7], "LDA": [31.0, 32.6]}, "permittivity_between_fields_of_±1_MV_per_cm": {"r²SCAN+rVV10": 31.9, "PBEsol": 34.5, "LDA": 31.7}, "polarisation_gained_in_each_field_uC_per_cm2": {"r²SCAN+rVV10": [2.73, 2.73], "PBEsol": [2.97, 2.97], "LDA": [2.72, 2.72]}, "energy_stored_in_each_field_J_per_cm3": {"r²SCAN+rVV10": [1.37, 1.37], "PBEsol": [1.48, 1.48], "LDA": [1.36, 1.36]}}, "soft_mode_along_a_b_c_per_cm": {"r²SCAN+rVV10": [186, 141, 143], "PBEsol": [179, 137, 135], "LDA": [184, 184, 141]}, "its_share_of_the_ions'_permittivity": {"r²SCAN+rVV10": [0.1, 0.15, 0.18], "PBEsol": [0.11, 0.18, 0.24], "LDA": [0.1, 0.11, 0.17]}, "the_cell's_lowest_and_highest_optical_vibration_per_cm": {"PBEsol": [65, 829]}, "gap_eV": {"r²SCAN+rVV10": 4.0, "PBEsol": 3.48, "LDA": 3.43, "HSE06": 5.06, "dielectric-dependent hybrid": 5.57}, "dielectric-dependent_hybrid's_share_of_exact_exchange": 0.223, "space_group": {"r²SCAN+rVV10": "P-1", "PBEsol": "P-1", "LDA": "P-1"}, "a_b_c_A": {"r²SCAN+rVV10": [4.039, 4.048, 4.042], "PBEsol": [4.037, 4.047, 4.039], "LDA": [4.001, 4.011, 4.003]}, "angles_deg": {"r²SCAN+rVV10": [90.0, 90.0, 90.1], "PBEsol": [90.1, 90.0, 90.2], "LDA": [90.1, 90.0, 90.3]}, "volume_per_formula_unit_A3": {"r²SCAN+rVV10": 66.08, "PBEsol": 65.98, "LDA": 64.25}, "mean_polar_shift_of_Hf_along_a_b_c_A": {"r²SCAN+rVV10": [0.0, 0.0, 0.0], "PBEsol": [0.0, 0.0, 0.0], "LDA": [0.0, 0.0, 0.0]}, "mean_angle_at_the_anions_that_join_octahedra_deg": {"r²SCAN+rVV10": 160.1, "PBEsol": 158.6, "LDA": 157.8}, "what_explains_them_in_r²SCAN+rVV10": {"by_element": {"Sr": {"mean_bond_A": 2.706, "shortest_bond_A": 2.484, "coordination": 8.9, "largest_shift_A": 0.23, "mean_PBEsol_born_charge_along_a_b_c_e": [2.55, 2.55, 2.51]}, "Mg": {"mean_bond_A": 2.084, "shortest_bond_A": 2.032, "coordination": 5.9, "largest_shift_A": 0.0, "mean_PBEsol_born_charge_along_a_b_c_e": [2.37, 2.6, 2.61]}, "Ta": {"mean_bond_A": 1.987, "shortest_bond_A": 1.953, "coordination": 6.0, "largest_shift_A": 0.0, "mean_PBEsol_born_charge_along_a_b_c_e": [6.94, 6.42, 6.41]}, "Hf": {"mean_bond_A": 2.072, "shortest_bond_A": 2.043, "coordination": 6.0, "largest_shift_A": 0.0, "mean_PBEsol_born_charge_along_a_b_c_e": [5.72, 5.81, 5.82]}, "O": {"largest_shift_A": 0.48, "mean_PBEsol_born_charge_along_a_b_c_e": [-2.72, -2.7, -2.69]}}, "framework's_bonds": {"ideal": 48, "lost": 0, "new": 0}, "valence_edge": {"over_the_mean_potential_at_the_oxygen_cores_eV": 121.8, "elements'_shares": {"O": 0.94}}, "conduction_edge": {"over_the_mean_potential_at_the_oxygen_cores_eV": 125.79, "elements'_shares": {"Ta": 0.52, "Hf": 0.32, "O": 0.11, "Sr": 0.05}}}, "changes": {"from": "perovskite SrHfO₃, stress-free", "1000 over the mean static permittivity": {"r²SCAN+rVV10": -4.3, "PBEsol": -3.7, "LDA": -3.8, "methods_agree_on_the_sign": "yes"}, "the permittivity between fields of ±1 MV/cm along the most polarisable axis": {"r²SCAN+rVV10": 3.8, "PBEsol": 3.1, "LDA": 2.5, "methods_agree_on_the_sign": "yes"}, "the gap, in eV": {"r²SCAN+rVV10": -0.78, "PBEsol": -0.7, "LDA": -0.71, "HSE06": -0.8, "dielectric-dependent hybrid": -0.82, "methods_agree_on_the_sign": "yes"}}, "r²SCAN+rVV10_structure": {"cell_A": [[8.079, -0.005, 0.001], [-0.005, 8.096, -0.003], [0.001, -0.003, 8.083]], "fractional_positions": {"Sr": "0.9944 0.0184 0.0084; 0.0153 0.0055 0.4884; 0.9987 0.5052 0.0068; 0.0155 0.4786 0.4885; 0.4845 0.0214 0.0115; 0.5013 0.9948 0.4932; 0.4847 0.4945 0.0116; 0.5056 0.4816 0.4916", "Mg": "0.2500 0.2500 0.2500", "Ta": "0.2500 0.2500 0.7500; 0.2500 0.7500 0.2500", "Hf": "0.2500 0.7500 0.7500; 0.7500 0.2500 0.2500; 0.7500 0.2500 0.7500; 0.7500 0.7500 0.2500; 0.7500 0.7500 0.7500", "O": "0.2290 0.2294 0.9899; 0.0007 0.2286 0.2750; 0.2697 0.9899 0.2689; 0.2710 0.2706 0.5101; 0.0060 0.2158 0.7247; 0.2836 0.0048 0.7298; 0.2911 0.7646 0.0050; 0.0059 0.7707 0.2122; 0.2303 0.5101 0.2311; 0.2089 0.7354 0.4950; 0.0021 0.7828 0.7923; 0.2164 0.4952 0.7702; 0.7806 0.2887 0.9982; 0.4993 0.2714 0.2250; 0.7282 0.9982 0.2051; 0.7194 0.2113 0.5018; 0.4940 0.2842 0.7753; 0.7150 0.0010 0.7951; 0.7205 0.6984 0.0010; 0.4941 0.7293 0.2878; 0.7718 0.5018 0.2949; 0.7795 0.8016 0.4990; 0.4979 0.7172 0.7077; 0.7850 0.4990 0.7049"}}, "run_times": ["a search with the learned potential PET-MAD (40 atoms): 305 s on 16 vCPUs (AMD EPYC).", "a search with the learned potential PET-MAD (40 atoms): 296 s on 32 vCPUs (AMD EPYC).", "PBEsol relaxation in VASP, 4 runs (40 atoms): 214 to 875 s each on 32 vCPUs (AMD EPYC, Intel Xeon).", "PBEsol forces on displaced atoms in VASP, 8 runs (40 atoms): 1,037 to 2,175 s each on 32 vCPUs (AMD EPYC, Intel Xeon).", "r²SCAN+rVV10 relaxation in VASP (40 atoms): 1,587 s on 32 vCPUs (Intel Xeon).", "PBEsol permittivity and Born charges by perturbation theory in VASP, 2 runs (40 atoms): 1,149 to 1,507 s each on 32 vCPUs (AMD EPYC, Intel Xeon).", "r²SCAN+rVV10 forces on displaced atoms in VASP, 9 runs (40 atoms): 611 to 1,353 s each on 32 vCPUs (AMD EPYC, Intel Xeon).", "r²SCAN+rVV10 relaxation under constant forces in VASP (40 atoms): 899 s on 32 vCPUs (Intel Xeon).", "r²SCAN+rVV10 levels on a fine mesh in VASP (40 atoms): 804 s on 32 vCPUs (AMD EPYC).", "PBEsol relaxation under constant forces in VASP (40 atoms): 241 s on 32 vCPUs (Intel Xeon).", "PBEsol levels on a fine mesh in VASP, 2 runs (40 atoms): 746 to 766 s each on 32 vCPUs (AMD EPYC).", "LDA relaxation in VASP (40 atoms): 826 s on 32 vCPUs (AMD EPYC).", "LDA forces on displaced atoms in VASP, 3 runs (40 atoms): 198 to 1,119 s each on 32 vCPUs (AMD EPYC, Intel Xeon).", "LDA permittivity and Born charges by perturbation theory in VASP (40 atoms): 660 s on 32 vCPUs (AMD EPYC).", "LDA relaxation under constant forces in VASP (40 atoms): 414 s on 32 vCPUs (AMD EPYC).", "LDA levels on a fine mesh in VASP (40 atoms): 855 s on 32 vCPUs (AMD EPYC).", "HSE06 single point in VASP (40 atoms): 2,178 s on 32 vCPUs (Intel Xeon).", "dielectric-dependent hybrid single point in VASP (40 atoms): 783 s on 32 vCPUs (Intel Xeon)."]}